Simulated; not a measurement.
{"formula": "MgZnMn4S8", "space_group": "I-4m2", "property": "magnetocrystalline anisotropy and orbital moments", "method": {"name": "r²SCAN with spin–orbit coupling, in the projected form, by second variation, summed by tetrahedra, without the spins' canting", "program": "dft", "known_error": "On 20 ferromagnetic metals in our tests, given their measured structures and orders, it had the measured easy direction for 16 and the anisotropy constant within a factor of two for 10, but another order can reverse its sign. r²SCAN has no unique form for spins that can tilt. On 60 random magnets with small cells, in the DFT code but with smearing, older PAW data and coarser k-meshes, the spin–orbit part in its multicollinear form, which we trust less, differed from the projected form's by a median of 21%, and had the other sign for 6."}, "notes": ["In the calculated order, spins are opposed in all of the Mn–Mn pairs at 3.55 Å and in none at 3.69 Å. The real crystal's pattern can be another.", "An element's sites are numbered as they come in the structure.", "The remaining notes are on the crystal's structure and ground state.", "Without a U, r²SCAN can turn an insulating sulfide or selenide with moments into a metal, as r²SCAN did GaV₄S₈ in our tests, though most such metals had no gap in HSE06 either.", "r²SCAN can give a metal moments that are too large, or that the real one lacks, and can choose the wrong order."], "caution": "The crystal's structure or ground state is in some doubt; see the notes after the results.", "structure": {"cell": {"a": 7.39, "c": 9.632}, "sites": [["Mg", "2a", 0, 0, 0], ["Zn", "2c", 0, 0.5, 0.25], ["Mn", "8i", 0.2504, 0, 0.3752], ["S", "8i", 0.2302, 0, 0.6204], ["S", "8i", 0.2759, 0, 0.1325]], "relaxed_in": "r²SCAN", "starting_structure": "a calculated one from the Materials Project"}, "values": {"anisotropy_constant_MJ_per_m3": -0.7, "anisotropy_energy_meV_per_magnetic_atom": -0.29, "easy_plane_at_right_angles_to": "c", "direction_is_clear_of_the_k_point_error": true, "orbital_moments_μB": {"spins along c": {"Mn": 0.007}, "spins along a": {"Mn": 0.0}}}, "ground_state": {"method": "r²SCAN", "program": "dft", "energy_above_hull_meV_per_atom": 54, "magnetic_order": "antiferromagnetic", "kind_of_order_is_decided_in_this_method": false}, "notes_on_the_results": {"notes": ["Spin–orbit coupling is added to the collinear state by second variation. In r²SCAN the spin moments within atomic spheres are Mn ±3.64, S1 ±0.04, S2 ±0.04 μB.", "The spins lie in the plane at right angles to c. Along c they cost 0.289 meV per magnetic atom more, so K = −0.70 MJ/m³.", "In meV per magnetic atom, the energy along a less that along c is made of −0.245 from spin–orbit coupling in second variation with smearing, −0.002 from removing the smearing and −0.042 from the dipolar fields between the atoms (without a sample's shape). Half the change in each element's spin–orbit energy is Mg +0.000, Zn −0.001, Mn −0.308, S +0.062. That splits what two elements cause together equally between them, and would add up to the first part if second order were exact.", "Orbital moments are means over a site's atoms, projected on orthogonalised (Löwdin) atomic orbitals, in second variation, and positive where parallel to the atom's spin.", "The dipolar part is summed over the spin density of the run without spin–orbit coupling. It leaves out each atom's field on itself, taking an atom to be all the points that lie nearest to it. With touching spheres as the atoms, it would be −0.045 meV per magnetic atom, in place of −0.042.", "In its projected form, r²SCAN sees the spin density only along the direction that is being tested, so a tilt of the spins away from that direction has no exchange field. Symmetry lets the spins cant when they lie along some of these directions. The projected form leaves out the energy of that canting, which can exceed the whole anisotropy, and reverse its sign.", "The finest k-mesh has 1,728 points. The directions' energies are summed on it by tetrahedra, which have no smearing but converge more slowly with the k-mesh. The density, the spin and orbital moments and the elements' shares have a Gaussian smearing of 0.1 eV. The PAW data and the cutoff, of 528 eV, are the defaults of the DFT code.", "The anisotropy is for 0 K, and includes the dipolar energy. We haven't tested the orbital moments against measurements. The anisotropy belongs to the distorted crystal, and can be quite different in space group F-43m, with which the relaxation began.", "The remaining notes are on the crystal's structure and ground state.", "The crystal's relaxation began in space group F-43m with 14 atoms in the primitive cell, and didn't keep that symmetry.", "Another structure of this formula, one from the Materials Project in space group I-4m2 too but with its atoms arranged differently, lies 11 meV per atom below the crystal.", "The magnetic order is undecided, since the lowest states are too close to rank with confidence.", "Against the structure on which the magnetic orders were first compared, the lowest one's relaxation strains the crystal by up to 5.8% and shifts atoms by up to 0.05 Å."]}, "run_times": {"this_property": ["r²SCAN single point (14 atoms, 6×6×6 k-mesh, spin-polarised): 42 s on 8 vCPUs (Intel Xeon).", "NumPy and SciPy, dipolar sum over the spin density: 7 s on 8 vCPUs (Intel Xeon).", "r²SCAN single point with force-theorem magnetic anisotropy, continued from the converged state (14 atoms, 6×6×6 k-mesh, 12×12×12 k-mesh for the non-self-consistent bands, spin-polarised): 5.8 min on 8 vCPUs (Intel Xeon).", "Together these used 53 vCPU-minutes."]}}